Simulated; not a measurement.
{"property": "migration barrier of a dopant or an impurity", "host": "ZnO", "host_structure": "wurtzite", "guest": "In", "defect": "interstitial In", "charge": 3, "unpaired_electrons": 0, "choice_of_charge": "A rough first look in r²SCAN tried the charges +3 and +1. This one was taken as the lowest of those over part of the gap. It needn't be the stable one at a given Fermi level.", "definition": "The highest point of the lowest path that was found on which the guest can travel without end in at least one direction, counted from the defect's lowest form (a form is a relaxed local minimum), at a fixed charge and spin. As for diffusion in equilibrium, the path needn't pass through that form, though a guest that starts there has to get out of it first. The guest may take a host atom's site while that atom stays beside it (within 3.3 Å for the lowest form, unless the path has a lower one, and about 4.7 Å on the way, or 0.3 Å more in the larger cell). It leaves out the energy to form the defect, and any trapping at others.", "method": "Plane-wave PAW DFT in our DFT code, on the host's r²SCAN lattice, with the supercell fixed and all atoms free. Forms were relaxed from many starts and joined by climbing-image elastic bands, in r²SCAN at 420 eV, in 96 sites with one mean-value k-point. The search then went on from its low forms and hops in 300 sites with one mean-value k-point. In all it took 156 relaxations and 130 bands in r²SCAN. r²SCAN's barrier is from single points on the deciding structures, at 520 eV with 2×2×2 k-points. HSE06's adds to each of those the change from r²SCAN to HSE06 in the 96-site cell, where both relaxed the forms and the bands. HSE06 had no search of its own. The barrier has no spin polarisation. Single points at 420 eV, with the searches' k-points, then tested the lowest form and the highest saddle against r²SCAN's triplet and, if that lay under 2.5 eV above, against a start with opposite spins. Warnings about magnetism can come from those. A charged cell has a uniform background, and no correction, which would nearly cancel in a barrier. There is no zero-point, thermal, spin–orbit or added dispersion term.", "known_errors": "Against measured barriers of interstitials, r²SCAN missed 13 in covalent semiconductors, mostly silicon, by 0.11 eV on average (at worst 0.75 too low); 5 of H, Li and He in TiO₂, SnO₂ and In₂O₃ by 0.42 eV on average (at worst 1.15 too low); and 10 loosely measured ones, most in nitrides, by 0.43 eV on average (at worst 1.15 too low). HSE06 did about as well. None was of a halogen or in HfO₂, ZrO₂ or Al₂O₃, and a measured barrier can include trapping or be along a harder direction. The search can miss a lower form or path. A second one, with other random starts and twice the effort, moved 3 of 97 barriers by over 0.1 eV. VASP, on the same structures, came within 0.02 eV of 18 r²SCAN barriers of closed-shell defects in hosts with a gap, on average, and 0.11 at worst.", "doubts": ["Some of these results are doubtful; see the notes after them."], "migration_barrier_eV": {"r2SCAN": 1.35, "HSE06": 1.45}, "r2SCAN_barrier_is_for_travel": "within the (0 0 1) plane", "directions": {"about": "These are r²SCAN's as relaxed, and those by extent count from form A. Directions and planes are in the conventional cell, and stand for their equivalents, which together may span more dimensions than one path does. All but the lowest had a lighter search, and so are upper bounds.", "r2SCAN_barriers_by_extent_of_travel_eV": {"within the (0 0 1) plane": 1.35, "in all three dimensions": 1.73}}, "path": {"about": "Structures and energies here are r²SCAN's as relaxed, before the final single points, and energies count from form A. A letter stands for all of a form's copies by symmetry, and a hop may be taken either way. Up to five of the lowest forms are listed, with those on the path. Other atoms than those named may lie well off their sites.", "forms": {"A": {"r2SCAN_energy_eV": 0.0, "is": "In on a site of Zn, with a displaced Zn atom 3.8 Å from it. Nearest to the guest are 4 O at 2.05 to 2.08 Å."}, "B": {"r2SCAN_energy_eV": 0.31, "is": "In on a site of Zn, with a displaced Zn atom 3.1 Å from it. Nearest to the guest are 4 O at 2.04 to 2.09 Å."}, "C": {"r2SCAN_energy_eV": 0.42, "is": "In on a site of Zn, with a displaced Zn atom 2.8 Å from it. Nearest to the guest are 4 O at 2.03 to 2.10 Å."}, "D": {"r2SCAN_energy_eV": 0.64, "is": "In on a site of Zn, with a displaced Zn atom 2.8 Å from it. Nearest to the guest are 4 O at 2.00 to 2.11 Å."}, "E": {"r2SCAN_energy_eV": 0.69, "is": "In 0.4 Å from a site of Zn, with a displaced Zn atom 2.7 Å from it. Nearest to the guest are 4 O at 2.00 to 2.21 Å."}, "F": {"r2SCAN_energy_eV": 0.99, "is": "In between the sites. Nearest to the guest are 6 O at 2.09 to 2.36 Å."}}, "hops": [{"hop": 1, "between": ["C", "B"], "largest_moves": "Zn by 0.8 Å, Zn by 0.8 Å and Zn by 0.7 Å", "r2SCAN_energies_along_it_eV": [0.42, 0.45, 0.47, 0.44, 0.31]}, {"hop": 2, "between": ["F", "C"], "largest_moves": "Zn by 1.9 Å and In by 1.8 Å", "r2SCAN_energies_along_it_eV": [0.99, 1.04, 1.29, 1.35, 0.63, 0.47, 0.42], "is_the_highest": true}, {"hop": 3, "between": ["C", "A"], "largest_moves": "Zn by 2.6 Å", "r2SCAN_energies_along_it_eV": [0.42, 0.56, 0.64, 0.6, 0.49, 0.19, 0.0]}], "a_sequence_of_hops_that_repeats": [1, 2, 2, 3, 3, 1], "at_the_highest_saddle": "Nearest to the guest are 3 O at 2.02 to 2.09 Å and 1 O at 2.44 Å."}, "r2SCAN_as_relaxed_by_sites_in_the_supercell_eV": {"96": 1.01, "300": 1.35, "96, for the larger cell's form and saddle": 1.28}, "structures": {"about": "The cells are the host's r²SCAN ones. The atoms are those within 4.5 Å of the guest, in Å from it, as r²SCAN relaxed them. The saddle needn't lie beside the lowest form.", "space_group": "P6_3mc (186)", "conventional_cell_ang": [[3.235, 0.0, 0.0], [-1.618, 2.802, 0.0], [0.0, 0.0, 5.211]], "supercell_ang": [[0.0, 0.0, -15.634], [8.088, -14.008, 0.0], [-8.088, -14.008, 0.0]], "lowest_form": ["In 0.00 0.00 0.00", "O 1.69 0.98 -0.62", "O -1.69 0.98 -0.62", "O 0.00 -2.02 -0.37", "O 0.00 0.00 2.08", "O 0.00 0.19 -3.23", "Zn -1.70 1.02 -2.63", "Zn 1.70 1.02 -2.63", "Zn 3.32 0.02 0.07", "Zn -3.32 0.02 0.07", "Zn -1.65 0.97 2.71", "Zn 1.65 0.97 2.71", "Zn -1.65 2.89 0.04", "Zn 1.65 2.89 0.04", "Zn 0.00 -1.88 2.77", "Zn -1.79 -2.82 0.26", "Zn 1.79 -2.82 0.26", "O -3.23 -1.85 -0.57", "O 3.23 -1.85 -0.57", "O 0.00 3.74 -0.60", "O -1.62 2.80 2.01", "O 1.62 2.80 2.01", "O -3.22 0.00 2.03", "O 3.22 0.00 2.03", "Zn 0.00 -3.44 -1.68", "Zn 0.00 -1.65 -3.45", "O -1.63 -2.80 2.16", "O 1.63 -2.80 2.16"], "highest_saddle": ["In 0.00 0.00 0.00", "O -0.98 -0.49 1.70", "O 0.77 -1.43 -1.25", "O -0.95 1.47 -1.15", "O 2.04 -0.50 1.25", "O 0.54 2.14 1.26", "Zn 2.55 -0.56 -0.73", "Zn 0.75 2.56 -0.71", "O 2.19 1.33 -1.23", "Zn 0.65 -1.62 2.26", "Zn -1.09 1.48 2.26", "Zn -2.19 0.29 -2.02", "Zn 2.24 1.36 2.02", "O -2.70 -1.43 -1.37", "Zn 0.63 -3.33 -0.61", "Zn 0.58 -1.43 -3.23", "O 0.60 -3.32 1.37", "Zn -2.63 2.47 -0.46", "Zn -2.66 -1.48 2.06", "O -2.64 2.31 1.46", "O -1.12 -0.45 -3.72", "Zn 2.29 1.36 -3.24", "Zn -2.58 -3.28 -0.64", "Zn -0.89 1.52 -3.88", "Zn -4.33 -0.60 -0.53", "O -2.62 -3.29 1.34", "O -4.02 1.28 -1.31", "O 0.61 -1.46 4.15", "O 2.21 -0.51 -3.83", "O 4.02 -1.52 -1.33", "O -4.24 -0.52 1.40"]}, "notes_on_the_results": {"doubts": ["r²SCAN's barrier changed by +0.34 eV from the smaller supercell to the larger, so it may not be converged in the cell's size."]}, "warnings_in_any_run_including_those_set_aside": {"cutoff_below_recommended": "The cutoff of 420 eV is below the recommended 500 eV.", "neb_end_point": "The last end point is at least 0.045 eV higher than another geometry on the same side of the energy maximum, so the barrier from this end point is underestimated.", "lost_moment": "An atom or the cell lost its initial magnetic moment."}, "run_times": ["a first look at one charge, with several r²SCAN relaxations side by side, in our DFT code (97 atoms): 174 s on 16 vCPUs (AMD EPYC).", "a stretch of the search, which is many r²SCAN relaxations and elastic bands, in our DFT code, 8 runs (97 to 301 atoms): 1,055 to 6,768 s each on 16 vCPUs (AMD EPYC).", "r²SCAN single point, in our DFT code, 2 runs (97 atoms): 25 to 26 s each on 16 vCPUs (AMD EPYC).", "r²SCAN single point, at the higher cutoff and on the finer mesh, in our DFT code, 4 runs (301 atoms): 401 to 523 s each on 16 vCPUs (AMD EPYC).", "relaxations in r²SCAN and then in HSE06, in our DFT code (97 atoms): 94 s on 16 vCPUs (AMD EPYC).", "elastic bands in r²SCAN and then in HSE06, with their ends' relaxations, in our DFT code, 3 runs (97 atoms): 588 to 667 s each on 16 vCPUs (AMD EPYC).", "HSE06 single point, in our DFT code (97 atoms): 66 s on 16 vCPUs (AMD EPYC).", "r²SCAN single points that test a closed shell against spin-polarised states, in our DFT code (301 atoms): 876 s on 16 vCPUs (AMD EPYC).", "r²SCAN and HSE06 single points that test a closed shell against spin-polarised states, in our DFT code, 2 runs (97 atoms): 416 to 485 s each on 16 vCPUs (AMD EPYC)."]}